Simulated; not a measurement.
{"formula": "C8H4CaO4", "space_group": "P2_1/c", "property": "relaxed structure and formation energy", "method": {"name": "r²SCAN+rVV10", "program": "dft", "known_error": "On molecular and organic crystals with hydrogen in our tests, none with a Hubbard U, it put 14 formation energies 0.1 eV per atom below their measured enthalpies, and made volumes 5% too small, on average. Its competing phases and elements may have used any of our builds. Put on one zero, their energies agreed within 0.13 meV per atom in nine of ten, but about one magnetic run in fifty ended in another state."}, "notes": ["The hull is built from a list of measured and predicted phases of these elements, in the same method. Most of those were relaxed by a learned potential and then loosely by DFT, which in a few left the potential's cell as it was.", "The formation energy leaves out zero-point energy, which matters with so much hydrogen.", "An organic compound can lie far above the hull and still keep, since its bonds change only over high barriers.", "The groups are judged by their atoms' distances, and leave out bonds to metals.", "A label such as H1 counts that element's sites, in the structure's order.", "The formation energy is relative to fcc Ca, H₂ molecules, graphite and O₂ molecules.", "Our list of phases has no other structure of this formula, so none was compared.", "The gap in r²SCAN+rVV10 is typically 20 to 30% too narrow, by our tests."], "structure": {"cell": {"a": 13.388, "b": 6.575, "c": 9.538, "beta": 109.14}, "sites": [["Ca", "4e", 0.0153, 0.0373, 0.3177], ["H", "4e", 0.2807, 0.7137, 0.9921], ["H", "4e", 0.3588, 0.106, 0.7229], ["H", "4e", 0.4624, 0.6457, 0.5583], ["H", "4e", 0.5011, 0.1969, 0.1743], ["C", "4e", 0.1133, 0.6308, 0.5368], ["C", "4e", 0.1579, 0.2067, 0.6675], ["C", "4e", 0.2199, 0.532, 0.5785], ["C", "4e", 0.2419, 0.1606, 0.1435], ["C", "4e", 0.2996, 0.6392, 0.5457], ["C", "4e", 0.343, 0.2424, 0.1757], ["C", "4e", 0.4007, 0.5592, 0.5815], ["C", "4e", 0.4225, 0.1321, 0.1468], ["O", "4e", 0.0647, 0.6384, 0.6296], ["O", "4e", 0.0801, 0.7094, 0.409], ["O", "4e", 0.116, 0.0745, 0.57], ["O", "4e", 0.1332, 0.2244, 0.7834]], "relaxed_in": "r²SCAN+rVV10", "before_relaxation": {"source": "a measured one from the Crystallography Open Database", "space_group": "P2_1/c", "cell": {"a": 13.613, "b": 6.651, "c": 9.575, "beta": 108.22}, "sites": [["Ca", "4e", 0.0206, 0.0342, 0.3255], ["H", "4e", 0.2641, 0.7231, 0.9899], ["H", "4e", 0.3416, 0.15, 0.7039], ["H", "4e", 0.4287, 0.6565, 0.5519], ["H", "4e", 0.4679, 0.1565, 0.1599], ["C", "4e", 0.0976, 0.6197, 0.5206], ["C", "4e", 0.1452, 0.2175, 0.6501], ["C", "4e", 0.204, 0.5383, 0.5623], ["C", "4e", 0.2272, 0.1511, 0.1268], ["C", "4e", 0.2795, 0.6516, 0.5337], ["C", "4e", 0.3258, 0.223, 0.1614], ["C", "4e", 0.3779, 0.5787, 0.5702], ["C", "4e", 0.4012, 0.1077, 0.1343], ["O", "4e", 0.0568, 0.6216, 0.6196], ["O", "4e", 0.0599, 0.6926, 0.3931], ["O", "4e", 0.1066, 0.082, 0.5586], ["O", "4e", 0.1211, 0.2422, 0.7674]]}}, "values": {"formation_energy_eV_per_atom": -0.785, "energy_above_hull_meV_per_atom": 173, "cohesive_energy_eV_per_atom": 5.76, "band_gap_eV": 4.21, "gap_is_direct": false, "least_direct_gap_eV": 4.24, "density_g_per_cm3": 1.71, "volume_Å3_per_atom": 11.66, "magnetic_order": "none", "covalent_groups_of_non_metals_per_formula_unit": {"C8H4O4": 1}, "dimensions_of_bonding": 2, "is_polar": false, "nearest_neighbours_Å": {"H–C": 1.08, "C–O": 1.26, "C–C": 1.39, "Ca–O": 2.32}, "neighbours": {"Ca": "8 O at 2.32 to 2.57 Å", "H1, H2, H3 and H4": "1 C at 1.08 to 1.09 Å", "C1 and C2": "2 O at 1.26 Å (122 to 124° apart) and 1 C at 1.50 Å", "C3 and C4": "3 C at 1.39 to 1.50 Å", "C5, C6, C7 and C8": "1 H at 1.08 to 1.09 Å and 2 C at 1.39 to 1.40 Å (C–C–C 120 to 121°)", "O1, O2, O3 and O4": "1 C at 1.26 Å and 2 Ca at 2.32 to 2.57 Å"}, "shortest_distances_of_other_pairs_Å": {"Ca–C": 2.86, "Ca–Ca": 3.51}, "lowest_mixture_of_other_formulas": [{"formula": "C", "share_of_atoms": 0.382}, {"formula": "CaCO3", "space_group": "Pnma", "share_of_atoms": 0.245, "formation_energy_eV_per_atom": -2.484, "structure_is_from": "the Materials Project"}, {"formula": "CaCO3·6H2O", "space_group": "C2/c", "share_of_atoms": 0.226, "formation_energy_eV_per_atom": -1.38, "structure_is_from": "the Materials Project"}, {"formula": "CH4", "space_group": "I-43m", "share_of_atoms": 0.147, "formation_energy_eV_per_atom": -0.258, "structure_is_from": "the Materials Project"}], "energy_above_that_mixture_meV_per_atom": 173}, "measured": ["Measured at 293 K: a = 13.613 Å, b = 6.651 Å, c = 9.575 Å and β = 108.22° (Al-Terkawi et al., CrystEngComm, 2018; COD 7229822). The relaxed volume is 3.7% smaller. In the measured cell, the relaxed fractional coordinates put the farthest atom 0.51 Å from its measured place."], "notes_on_the_results": {"notes": ["DFT reaches this structure both by itself and after a learned potential has taken the relaxation's first steps. No distortion of lower symmetry was looked for, except any that an order of spins or orbitals brings, so the crystal may be unstable against one.", "Through its 8 O, Ca shares faces with 2 Ca, and an edge with 1 Ca. That count leaves out C.", "The strongest bonds, judged by their lengths, form layers, and the shortest contact between those is H–H at 2.45 Å. Between atoms other than H it is C–C at 3.52 Å.", "No moments survive from a start with parallel spins.", "The band gap is indirect, from a point near k = (0.52, 0.4, −0.05) to a point near k = (0, 0.25, 0). At their nearest, the two edges' k-points lie 0.29 Å⁻¹ apart. The least direct gap lies at a point near k = (0, 0.33, 0). Here k is in the reciprocal axes of the conventional cell."]}, "run_times": {"relaxation_and_ground_state": ["The learned potential PET-MAD, first guess at the structure, which DFT may not use (68 atoms): 30 s on 4 vCPUs (AMD EPYC).", "r²SCAN+rVV10 single point, 2 runs (68 atoms, 12 k-points, spin-polarised): 17 s each on 16 vCPUs (AMD EPYC).", "r²SCAN+rVV10 relaxation, 4 runs (68 atoms): from 12 s (12 k-points, 3 steps) to 33 s (8 k-points, 10 steps) on 16 vCPUs (AMD EPYC), summing to 1.7 min.", "r²SCAN+rVV10 single point with band energies, 3 runs (68 atoms, 12 k-points): from 20 s (bands at 25 k-points) to 31 s (bands at 46 k-points) on 16 vCPUs (AMD EPYC), summing to 72 s.", "Together these used 58 vCPU-minutes."]}}